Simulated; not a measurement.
{"formula": "TaNbFe4", "space_group": "F-43m", "property": "electric field gradients and quadrupole couplings", "method": {"name": "r²SCAN", "program": "dft", "known_error": "In our tests on 74 crystals, none a known magnet or with a U, 83 quadrupole couplings lay typically 10% from the measured ones, but small ones can be far off, and in four salts with nearly degenerate d orbitals Fe's Mössbauer splittings were mostly 1.6 to 3 times too large."}, "notes": ["The gradients are for atoms at rest. Vzz is the tensor's principal value of largest size.", "Spin–orbit coupling is left out, which can move the gradients at and beside Ta. In our tests it moved some heavy elements' by next to nothing, and Bi's in Bi₂Se₃ by over half.", "The gradients are those of the magnetic state, whose order, uneven filling of the orbitals or slight distortion can give a site a gradient or an asymmetry that the structure's symmetry forbids. Where it makes a site's atoms differ, the largest is given.", "The remaining notes are on the crystal's structure and ground state.", "r²SCAN puts the magnetic metals Cr, Fe and Co too low in energy beside many of their compounds, so one that has been made can seem unstable, most of all where that element is among its competing phases.", "r²SCAN can give a metal moments that are too large, or that the real one lacks, and can choose the wrong order."], "structure": {"cell": {"a": 6.874}, "sites": [["Ta", "4a", 0, 0, 0], ["Nb", "4c", 0.25, 0.25, 0.25], ["Fe", "16e", 0.6249, 0.6249, 0.6249]], "relaxed_in": "r²SCAN", "starting_structure": "a calculated one from the Alexandria database"}, "values": {"sites": {"Ta": {"Vzz_1e21_V_per_m2": 0.0}, "Nb": {"Vzz_1e21_V_per_m2": 0.0}, "Fe": {"Vzz_1e21_V_per_m2": -4.12, "asymmetry": 0.0, "Vzz_axis": "along ⟨111⟩"}}}, "ground_state": {"method": "r²SCAN", "program": "dft", "energy_above_hull_meV_per_atom": 6, "magnetic_order": "ferromagnetic"}, "notes_on_the_results": {"notes": ["Among the atoms of Fe, Vzz lies along 4 different directions.", "By Löwdin's projections, Fe's d orbitals hold 6.74 electrons, and dxy + dx²−y² − (dxz + dyz)/2 − dz² is −0.07, with z along the axis of Vzz. These counts move charge from anions to cations, so they compare only between sites with like neighbours, and to about 0.03 electron. A positive imbalance makes Vzz more positive, but uneven p orbitals, which aren't counted, often outweigh it."]}, "run_times": {"this_property": ["r²SCAN single point with electric field gradients (6 atoms, 17×17×17 k-mesh, spin-polarised): 40 s on 16 vCPUs (AMD EPYC).", "r²SCAN single point with electric field gradients (6 atoms, 13×13×13 k-mesh, spin-polarised): 60 s on 4 vCPUs (AMD EPYC).", "r²SCAN single point (6 atoms, 10×10×10 k-mesh, spin-polarised): 46 s on 4 vCPUs (AMD EPYC).", "Together these used 18 vCPU-minutes."]}}